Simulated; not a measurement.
{"formula": "RbYbGaTe3", "space_group": "Cmcm", "property": "orbital make-up of the electronic states", "method": {"name": "r²SCAN+rVV10, with Löwdin's projections of the states", "program": "our DFT code", "known_error": "In our tests on 61 crystals, our DFT code and VASP agreed within 0.05 eV on a centre and 1 point on a share nine times in ten, but another choice of orbitals often changes a share by 10 to 60% of itself, and typically moves a centre by 0.1 eV, or by 0.3 for an early metal's d and 0.7 for a metal's p."}, "notes": ["Our DFT code projects the states on free atoms' orbitals, made orthogonal by Löwdin's method, and our own script averages over energy, so counts and shares are approximate.", "A shell's centre is the mean energy of the middle 80% of its filled states, over all its element's atoms, and its marks are the means around their 10% and 90% points. Its count includes its share of the bonds, so a formally empty shell has one too.", "Densities of states are of both spins, and are converged to about 5%, except beside narrow peaks and in dips. Those at the Fermi level are averaged over about 0.1 eV, so beside a steep edge they take in its tail.", "The empty d shell of Rb isn't projected on, though those of Ca, Sr and Ba are. So the other atoms' figures take in part of that weight, and can read up to about a fifth higher than they would beside one of those three.", "The rest of the states lies in shells that aren't named, such as most elements' outer s, or in no orbital, as between the atoms. Most metals' empty p shells aren't projected on, so their neighbours' counts and shares take in part of that weight.", "The d shell of Yb is wide enough to take in part of the neighbours' states, so its weight in the filled states and at the Fermi level can be too high.", "These states are calculated without spin–orbit coupling, which would split Rb 4p, Te 5p and Yb 4f.", "The remaining notes are on the crystal's structure and ground state.", "r²SCAN binds trivalent Yb too weakly, by about 0.6 eV for each Yb atom beyond its usual error, and divalent YbCl₂ by 0.4, in our tests against measurement.", "r²SCAN+rVV10 can give a metal moments that are too large, or that the real one lacks, and can choose the wrong order."], "caution": "The crystal's structure or ground state is in some doubt; see the notes after the results.", "structure": {"cell": {"a": 4.493, "b": 15.853, "c": 11.762}, "sites": [["Rb", "4c", 0, 0.2532, 0.25], ["Yb", "4a", 0, 0, 0], ["Ga", "4c", 0, 0.5382, 0.25], ["Te", "4c", 0, 0.9376, 0.25], ["Te", "8f", 0, 0.3706, 0.5643]], "relaxed_in": "r²SCAN+rVV10", "starting_structure": "a calculated one from the Open Quantum Materials Database"}, "values": {"filled_shells": {"Rb 4p": {"electrons_per_atom": 6.0, "centre_eV": -12.35, "lower_mark_eV": -12.6, "upper_mark_eV": -11.9}, "Yb 5d": {"electrons_per_atom": 1.7, "centre_eV": null, "lower_mark_eV": null, "upper_mark_eV": -2.2}, "Yb 4f": {"electrons_per_atom": 13.7, "centre_eV": -0.41, "lower_mark_eV": -0.6, "upper_mark_eV": -0.2}, "Ga 4s": {"electrons_per_atom": 1.2, "centre_eV": -7.68, "lower_mark_eV": -12.5, "upper_mark_eV": -3.7}, "Ga 4p": {"electrons_per_atom": 1.9, "centre_eV": null, "lower_mark_eV": null, "upper_mark_eV": -2.8}, "Te 5s": {"electrons_per_atom": 1.7, "centre_eV": -11.7, "lower_mark_eV": -12.8, "upper_mark_eV": -8.6}, "Te 5p": {"electrons_per_atom": 4.5, "centre_eV": -3.06, "lower_mark_eV": -5.1, "upper_mark_eV": -1.9}}, "states_at_the_fermi_level_per_eV_per_atom": null, "mean_states_per_eV_per_atom_in_ranges_from_the_fermi_level": {"−1.5 to 0 eV": 1.55, "−0.3 to 0 eV": null, "0 to 0.3 eV": 0.26, "0 to 1.5 eV": 0.23}, "shares_at_the_fermi_level_percent": {"Yb 4f": 87, "Te 5p": 5, "Ga 4s": 4, "Ga 4p": 2, "Yb 5d": 1, "Te 5s": 1, "the rest": 1}, "states_at_the_fermi_level_per_eV_per_atom_of_its_element": null}, "ground_state": {"method": "r²SCAN+rVV10", "program": "our DFT code", "energy_above_hull_meV_per_atom": 31, "magnetic_order": "ferromagnetic", "kind_of_order_is_decided_in_this_method": false}, "notes_on_the_results": {"notes": ["Part of Yb 5d lies far down, among the s bands, which pull its lower mark down to −11.9 eV, and can pull its centre too, which comes out at −5.26 eV, so neither is given as a value.", "Part of Ga 4p lies far down, among the s bands, which pull its lower mark down to −11.9 eV, and can pull its centre too, which comes out at −5.56 eV, so neither is given as a value.", "Energies are from the Fermi level, and states are counted down to −12 eV, or −17 for Rb 4p, Yb 5d, Ga 4s, Ga 4p, Te 5s and Te 5p. A shell may have gaps between its marks, so its centre is a mean and needn't be a level. Weight in a distant band can pull a mark far out, and the centre too.", "No value is given for the states at the Fermi level, since the states vary too steeply with energy there for an average to describe them.", "No value is given for the mean density of states from −0.3 to 0 eV, since the k-mesh may be too coarse for it.", "Within 1.5 eV of the Fermi level the density of states, per eV and atom and averaged over about 0.1 eV, is highest (5.77) at −0.45 eV. It stays above half of that from −0.58 to −0.23 eV. Unaveraged, it is under 0.002, as in a gap or a very light band, from about −1.47 to −0.87 eV.", "The remaining notes are on the crystal's structure and ground state.", "The magnetic order is undecided, since the lowest states are too close to rank with confidence.", "r²SCAN puts ytterbium's filled 4f states too high, which often closes a gap, and then makes its magnetic order unreliable. In that functional the crystal's electrons nearly fill whole bands, so the real one may well be a semiconductor.", "Its moment on Yb probably comes from its 4f states lying too high, since divalent Yb has none."]}, "run_times": {"this_property": ["Our DFT code, r²SCAN+rVV10 single point with density of states (12 atoms, 192 k-points, 1,350-point k-mesh for the density of states, spin-polarised): 3.4 min on 16 vCPUs (AMD EPYC)."]}}